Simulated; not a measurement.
{"formula": "In7GaP8", "space_group": "F-43m", "property": "doping limits", "method": {"name": "r²SCAN+rVV10 supercells of the charged native defects, at one k-point, corrected for their size, and set against HSE06's band edges", "program": "VASP 6.6.1, with our DFT code for the band edges and the permittivity, and pydefect 0.10.1 for the correction", "known_error": "Where two crystals' limits differed by 0.75 eV or more, the one with the lower value had reached the higher measured carrier density in 26 of 26 p-type pairs, mostly against three oxides, and 36 of 47 n-type ones, and in wide gaps the limits can be too hopeful by 0.7 eV or more."}, "notes": ["The limits are from vacancies of In, Ga and P; interstitial In, Ga and P; the antisites P on Ga, P on In, Ga on P, Ga on In, In on P and In on Ga. Net charges are in brackets, with any spin. With its electrons paired, each is taken at its usual charges, or, if it has none, at growing charges of both signs, up to one that is too great for it, and beyond 4 only as far as its ions' full charges lead. Unpaired electrons are tried where one of those states has a level for them. A listed state needn't be the defect's stable one anywhere in the gap, and at a high charge may include carriers that the host traps beside it. The supercell has 64 atoms, and its images lie 11.7 Å apart. There, at one mean-value k-point, away from Γ, VASP relaxed 63 defect structures with PBEsol, and then, with r²SCAN+rVV10, each defect's best at each charge that it held. A relaxation stops, often at its first step in the second functional, once it is predicted to gain under 4 meV more in the first or 8 meV in the second, and that gain is counted. One that runs out of steps may have up to 50 meV left. The size correction (after Kumagai and Oba) uses a static permittivity of 12.5.", "A limit is the Fermi level at which the first of these native defects costs nothing, and says nothing of whether a dopant dissolves or is shallow."], "caution": "The crystal's structure or ground state is in some doubt; see the notes after the results.", "values": {"host_band_gap_eV": 1.41, "p_type_limit_above_valence_band_eV": -0.38, "n_type_limit_below_conduction_band_eV": -0.68, "growth_for_these_limits": "the best for each doping"}, "structure": {"cell": {"a": 11.661}, "sites": [["In", "4a", 0, 0, 0], ["In", "24g", 0.0004, 0.25, 0.25], ["Ga", "4b", 0.5, 0.5, 0.5], ["P", "16e", 0.3804, 0.3804, 0.3804], ["P", "16e", 0.875, 0.875, 0.875]], "relaxed_in": "r²SCAN+rVV10", "starting_structure": "an ordered model of a disordered alloy, made by putting other elements into a structure from the Materials Project or the Crystallography Open Database and relaxing it with the learned potential PET-OMat"}, "ground_state": {"method": "r²SCAN+rVV10", "program": "our DFT code", "energy_above_hull_meV_per_atom": 14, "magnetic_order": "none"}, "notes_on_the_results": {"notes": ["Aligned by the mean electrostatic potential, HSE06's valence-band top lies 0.23 eV below r²SCAN+rVV10's, and its conduction-band bottom 0.16 eV above r²SCAN+rVV10's, whose gap is 1.02 eV with the supercell's settings. The chemical potentials are bounded by the crystal's competing phases, calculated in our DFT code with r²SCAN+rVV10 at 0 K. Any lower form of its own formula is ignored. These energies put the crystal 14 meV per atom above its competing phases of other formulas, which is within the functional's error, so it is taken as level with them, which narrows the chemical potentials' range or fixes them.", "p-type limit: −0.38 eV, counted from the valence-band top into the gap, and so inside the band. Only with the Fermi level there would interstitial Ga (3+) and P on In (2+) cost nothing. This is with chemical potentials, counted from the elements at 0 K, of −0.22 eV for In, −0.55 eV for Ga and −0.48 eV for P, in equilibrium with solid GaP from the Materials Project and solid InP from the Materials Project.", "In that growth, with the Fermi level at the valence-band top, the formation energies, in the order in which the donors would pin it, are 1.13 eV for interstitial Ga (3+), 0.75 eV for P on In (2+), 1.30 eV for interstitial In (3+), 1.21 eV for P on Ga (2+), 1.39 eV for interstitial Ga (2+, spin 1/2), 2.44 eV for interstitial P (3+), 1.81 eV for interstitial In (2+, spin 1/2), 1.25 eV for the P vacancy (+), 2.51 eV for interstitial P (2+, spin 1/2), 1.66 eV for P on In (+, spin 1/2), 1.77 eV for interstitial Ga (+), 1.85 eV for P on Ga (+, spin 1/2), 2.14 eV for interstitial P (+) and 2.15 eV for interstitial In (+). Where a defect costs more at a greater charge, by these energies it never takes that charge with the Fermi level in the gap. Interstitial Ga (3+) has 4 P at 2.43 Å.", "n-type limit: −0.68 eV, counted from the conduction-band bottom into the gap, and so inside the band. Only with the Fermi level there would the Ga vacancy (3−) and Ga on P (2−) cost nothing. This is with chemical potentials, counted from the elements at 0 K, of −0.12 eV for In, −0.44 eV for Ga and −0.58 eV for P, in equilibrium with solid GaP from the Materials Project and solid InP from the Materials Project.", "In that growth, with the Fermi level at the conduction-band bottom, the formation energies, in the order in which the acceptors would pin it, are 2.03 eV for the Ga vacancy (3−), 1.35 eV for Ga on P (2−), 2.36 eV for the In vacancy (3−), 2.59 eV for the P vacancy (3−), 1.75 eV for In on P (2−), 2.30 eV for the P vacancy (2−, spin 1/2), 2.75 eV for the Ga vacancy (2−, spin 1/2), 2.97 eV for the In vacancy (2−, spin 1/2), 1.56 eV for Ga on P (−, spin 1/2), 4.85 eV for interstitial P (3−), 1.74 eV for In on P (−, spin 1/2), 1.75 eV for the P vacancy (−), 4.48 eV for interstitial P (2−, spin 1/2) and 2.87 eV for interstitial P (−). Where a defect costs more at a greater charge, by these energies it never takes that charge with the Fermi level in the gap. Around the Ga vacancy (3−), its 4 nearest P (at first 2.41 Å away) move about 0.15 Å inwards.", "The P vacancy (3+) and the P vacancy (2+) are left out, since each doesn't hold that charge here, and takes electrons from the valence band or from distant atoms. Ga on In (2−), Ga on In (−), In on Ga (2−) and In on Ga (−) are left out, since each doesn't hold that charge here, and gives electrons to the conduction band or to distant atoms. Whether a defect holds a charge was tested only in PBEsol or r²SCAN, so a state that is left out might be held with the Fermi level between r²SCAN's band edge and HSE06's. Both limits lie beyond r²SCAN's own band edges, so such a state could pin the Fermi level sooner. A hole or an electron in a wide orbital that is made of a band's own states is taken to move with that band's edge from r²SCAN to HSE06. The formation energies above include that change, which is 0.16 eV for the P vacancy (2−, spin 1/2), 0.23 eV for the Ga vacancy (2−, spin 1/2) and 0.23 eV for the In vacancy (2−, spin 1/2).", "The remaining notes are on the crystal's structure and ground state.", "At its size, the gap in r²SCAN+rVV10 is typically 20 to 40% too narrow, by our tests, and can be under half the real one."]}, "run_times": {"this_property": ["Our DFT code, r²SCAN single point, 2 runs (16 atoms): 5 s (3×3×3 k-mesh) and 8 s (5×5×5 k-mesh) on 4 vCPUs (AMD EPYC).", "Our DFT code, r²SCAN single point with band energies, 3 runs (16 atoms): from 6 s (3×3×3 k-mesh, bands at 2 k-points) to 12 s (3×3×3 k-mesh, bands at 22 k-points) on 4 vCPUs (AMD EPYC), summing to 28 s.", "Our DFT code, HSE06 single point (16 atoms, 4×4×4 k-mesh): 46 s on 16 vCPUs (AMD EPYC).", "Our DFT code, r²SCAN DFPT Γ-point phonons, permittivity and Born charges with their ground state (16 atoms, 4×4×4 k-mesh, 6×6×6 k-mesh for the density and further k-points of its own for the field's response): 83 s on 16 vCPUs (AMD EPYC).", "pydefect, finite-size charge corrections, 91 runs: 2 to 3 s each on 4 vCPUs, summing to 3.2 min.", "Its runs, timed or not, include those on the perfect crystal, and any on an element, but not those behind its hull of competing phases."]}}